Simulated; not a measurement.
{"formula": "Yb2Sn2O7", "space_group": "Fd-3m", "property": "relaxed structure and formation energy", "method": {"name": "r²SCAN", "program": "our DFT code", "known_error": "On oxides and halides in our tests, it missed measured formation enthalpies by 0.07 eV per atom and volumes by 1% on average."}, "notes": ["A learned potential took the relaxation's first steps, and DFT finished it. No distortion of lower symmetry was looked for, except any that an order of spins or orbitals brings, so the crystal may be unstable against one.", "The values with spin–orbit coupling rest on a further run, with no atom moved and the spins started along c. All the others leave it out. In our tests on six compounds, our DFT code and VASP differed by 0.01 eV per atom on average in the coupling's effect on the formation energy.", "The hull is built from a list of measured and predicted phases of these elements, in the same method. Most of those were relaxed by a learned potential and then loosely by DFT, which in a few left the potential's cell as it was.", "A label such as O1 counts that element's sites, in the structure's order.", "The formation energy is relative to fcc Yb, grey Sn and O₂ molecules.", "r²SCAN binds trivalent Yb too weakly, by about 0.6 eV for each Yb atom beyond its usual error, and divalent YbCl₂ by 0.4, in our tests against measurement. It also puts Yb's filled 4f levels too high, which narrows the gap of a compound of divalent Yb or closes it.", "Beside the open 4f shell of trivalent Ce, Eu or Yb, the gap in r²SCAN usually opens at the 4f levels, and was 4 to 8 times too narrow in our tests on five oxides.", "With spin–orbit coupling a gap in r²SCAN is usually too narrow, so it needn't be nearer the real one than the gap without.", "r²SCAN can choose the wrong magnetic order, or give one to a crystal that really has none."], "caution": "Some of these results are doubtful; see the notes after them.", "structure": {"origin_choice": 2, "cell": {"a": 10.319}, "sites": [["Yb", "16c", 0, 0, 0], ["Sn", "16d", 0.5, 0.5, 0.5], ["O", "8a", 0.125, 0.125, 0.125], ["O", "48f", 0.4104, 0.125, 0.125]], "relaxed_in": "r²SCAN", "before_relaxation": {"source": "a calculated one from the Materials Project", "space_group": "Fd-3m", "origin_choice": 2, "cell": {"a": 10.537}, "sites": [["Yb", "16c", 0, 0, 0], ["Sn", "16d", 0.5, 0.5, 0.5], ["O", "8a", 0.125, 0.125, 0.125], ["O", "48f", 0.4139, 0.125, 0.125]]}}, "values": {"formation_energy_eV_per_atom": -2.636, "energy_above_hull_meV_per_atom": 0, "cohesive_energy_eV_per_atom": 5.41, "band_gap_eV": 0.76, "gap_is_direct": true, "least_direct_gap_eV": 0.76, "density_g_per_cm3": 8.41, "volume_Å3_per_atom": 12.49, "magnetic_order": "ferromagnetic", "kind_of_order_is_decided_in_this_method": false, "net_moment_μB_per_formula_unit": 2.0, "formation_energy_with_spin_orbit_eV_per_atom": -2.651, "band_gap_with_spin_orbit_eV": 0.59, "dimensions_of_bonding": 3, "is_polar": false, "nearest_neighbours_Å": {"Sn–O": 2.05, "Yb–O": 2.23}, "neighbours": {"Yb": "8 O (2 at 2.23 and 6 at 2.46 Å) [distorted YbO₈ cube]", "Sn": "6 O at 2.05 Å [SnO₆ octahedron, angles 80 to 100°]", "O1": "4 Yb at 2.23 Å", "O2": "2 Sn at 2.05 Å (126° apart) and 2 Yb at 2.46 Å"}, "shortest_distances_of_other_pairs_Å": {"Yb–Yb": 3.65, "Yb–Sn": 3.65, "Sn–Sn": 3.65}, "lowest_mixture_of_other_formulas": [{"formula": "SnO2", "space_group": "P4_2/mnm", "share_of_atoms": 0.545, "formation_energy_eV_per_atom": -1.869, "structure_is_from": "the Materials Project"}, {"formula": "Yb2O3", "space_group": "Ia-3", "share_of_atoms": 0.455, "formation_energy_eV_per_atom": -3.469, "structure_is_from": "the Materials Project"}], "energy_above_that_mixture_meV_per_atom": -40}, "measured": ["The measured enthalpy of formation is −2.834 eV per atom, by drop calorimetry, taken here to be of the form with space group Fd-3m (assessed by Khoroshilov et al., 2022).", "The measured magnetic order is ferromagnetic, with moments slightly splayed about a fourfold axis, at 0.052 K, by neutron diffraction, on a powder (Yaouanc et al., Physical Review Letters, 2013).", "The measured ordered moment of its Yb atoms is 1.1 μB, at 0.052 K, by neutron diffraction, on a powder (Yaouanc et al., Physical Review Letters, 2013). In Yb the orbital moment adds to the spin and is the larger, so the measured moment can't be compared with a calculated spin, and any nearness of the two is chance.", "The measured Curie temperature is about 0.15 K, by specific heat, on a polycrystal (Yaouanc et al., Physical Review Letters, 2013).", "A measured enthalpy of formation is usually for about 298 K, and from the elements in their standard states. It includes zero-point motion and the heat that the compound and its elements take up from 0 K, which a calculated formation energy leaves out.", "A real order can be non-collinear, or repeat over a longer distance than any of the few arrangements that are calculated.", "An ordered moment that is measured by neutrons includes the orbital part, and in an antiferromagnet is lowered by zero-point fluctuations of the spins, while a calculated one is the spin within a sphere.", "Measured: formation enthalpy -3008 kJ/mol (drop solution calorimetry with the oxides' enthalpies)."], "notes_on_the_results": {"notes": ["Another state ties with parallel spins, which are shown by convention.", "The lowest orders that were compared lie within 1 meV per magnetic atom of each other, so in this method the crystal would order only below about 10 K, if at all, unless other pairs of spins couple more strongly.", "Through its 8 O, Yb shares edges with 6 Yb and 6 Sn. Through its 6 O, Sn shares edges with 6 Yb, and corners with 6 Sn (Sn–O–Sn 126°).", "Learned potentials relaxed some other structures of this formula and put them higher, and DFT didn't calculate them. The nearest is in space group C2/m, and is estimated to lie about 175 meV per atom higher.", "The relaxed crystal is itself among the listed phases, one from the Materials Project, and the Materials Project or the COD lists a sample in its space group.", "The magnetic order is undecided, since the lowest states are too close to rank with confidence.", "The gap depends on the order: in r²SCAN and on the same k-points, another state, with opposed spins and no net moment, has a gap that is 0.10 eV wider.", "The band gap is direct, at Γ. Both edges of the gap belong to the minority spin."]}, "run_times": {"relaxation_and_ground_state": ["Our DFT code, r²SCAN single point, 9 runs: from 12 s (22 atoms, 4×4×4 k-mesh, light settings) to 5.2 min (22 atoms, 6×6×6 k-mesh, spin-polarised) on 4 vCPUs, summing to 14 min.", "Our DFT code, r²SCAN single point, 2 runs (spin-polarised): 16 s (22 atoms, 4×4×4 k-mesh, light settings) and 1.7 min (44 atoms, 108 k-points) on 16 vCPUs (AMD EPYC).", "Our DFT code, r²SCAN relaxation (22 atoms, 4×4×4 k-mesh, spin-polarised, 6 steps): 35 s on 16 vCPUs (AMD EPYC 9R14).", "Our DFT code, r²SCAN single point with band energies, 3 runs (22 atoms, spin-polarised): from 38 s (6×6×6 k-mesh, bands at 2 k-points) to 2.0 min (6×6×6 k-mesh, bands at 32 k-points) on 4 vCPUs, summing to 3.6 min.", "Our DFT code, r²SCAN+SOC single point with band energies (22 atoms, 4×4×4 k-mesh, bands at 8 k-points): 11 min on 4 vCPUs (Intel Xeon 6975P-C).", "Our DFT code, r²SCAN+SOC single point with band energies (22 atoms, 4×4×4 k-mesh, with a search for the band edges over many further k-points): 3.8 min on 16 vCPUs (AMD EPYC).", "Together these used 3.6 vCPU-hours."]}}